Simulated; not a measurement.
{"formula": "Cs4Zn3F10", "space_group": "Cmce", "property": "dielectric response", "method": {"name": "r²SCAN perturbation theory, at 0 K", "program": "dft", "known_error": "In our tests against measurements, in r²SCAN, electronic permittivities of main-group and closed-shell compounds were typically 4% too high (65 crystals), and static ones under 20 were 4% off (85, mostly measured at room temperature)."}, "notes": ["The indices and the reflectance, at normal incidence, hold well below the gap and above the vibrations, and the polarisability is by Clausius and Mossotti's relation. A single permittivity is a mean over directions, and the single index and the reflectance follow from the mean electronic permittivity. The principal indices are listed lowest first, and the birefringence is their spread.", "Tensors have x along a and y in the plane of a and b, and a Born tensor is that of the atom at its site's listed position, with a row for each direction of the field. An element's sites are numbered in the structure's order.", "The listed frequencies are harmonic, at Γ and transverse, with each degenerate set given once. Stability away from Γ wasn't calculated.", "The remaining notes are on the crystal's structure and ground state.", "The gap of a halide in r²SCAN is typically 25 to 35% too narrow, by our tests."], "values": {"static_permittivity": 8.29, "electronic_permittivity": 2.34, "ionic_permittivity": 5.95, "refractive_index": 1.53, "principal_refractive_indices": [1.527, 1.529, 1.53], "birefringence": 0.003, "reflectance_below_the_gap": 0.044, "electronic_polarisability_Å3_per_formula_unit": 22.8, "static_permittivity_tensor": [[7.42, 0, 0], [0, 6.55, 0], [0, 0, 10.9]], "electronic_permittivity_tensor": [[2.34, 0, 0], [0, 2.34, 0], [0, 0, 2.33]], "born_charges_e": [{"site": "Cs1", "mean": 1.36, "tensor": [[1.38, 0, 0], [0, 1.36, 0.08], [0, 0.09, 1.33]]}, {"site": "Cs2", "mean": 1.34, "tensor": [[1.37, 0, 0], [0, 1.41, 0.13], [0, 0.11, 1.25]]}, {"site": "Zn1", "mean": 2.13, "tensor": [[2.01, 0, 0], [0, 2.12, -0.24], [0, -0.27, 2.27]]}, {"site": "Zn2", "mean": 2.22, "tensor": [[2.23, 0, 0], [0, 2.15, -0.1], [0, -0.1, 2.28]]}, {"site": "F1", "mean": -1.22, "tensor": [[-1.43, 0, 0.38], [0, -0.92, 0], [0.39, 0, -1.3]]}, {"site": "F2", "mean": -1.2, "tensor": [[-1.02, 0, 0], [0, -1.21, -0.03], [0, 0.01, -1.36]]}, {"site": "F3", "mean": -1.18, "tensor": [[-1.08, 0, 0], [0, -1.51, 0.03], [0, 0.06, -0.95]]}, {"site": "F4", "mean": -1.2, "tensor": [[-1.23, -0.12, -0.07], [-0.11, -1.17, 0.11], [-0.09, 0.12, -1.19]]}], "infrared_active_frequencies_cm-1": [34, 46, 46, 61, 68, 69, 77, 78, 88, 89, 93, 99, 104, 106, 118, 120, 123, 147, 150, 154, 180, 200, 211, 211, 225, 231, 231, 239, 250, 267, 284, 332, 337, 343, 362, 368, 395, 407, 407, 435, 475], "permittivity_that_each_adds": [0.1, 1.06, 0.0, 0.02, 0.01, 0.23, 0.05, 0.21, 0.36, 0.0, 0.7, 0.28, 0.12, 0.46, 0.15, 0.02, 0.0, 0.14, 0.16, 0.03, 0.26, 0.02, 0.23, 0.08, 0.04, 0.28, 0.0, 0.14, 0.02, 0.09, 0.2, 0.16, 0.11, 0.04, 0.0, 0.07, 0.0, 0.02, 0.02, 0.06, 0.0], "other_optical_frequencies_cm-1": [41, 42, 43, 47, 47, 59, 63, 66, 71, 71, 71, 72, 77, 81, 87, 91, 102, 103, 106, 108, 111, 115, 119, 133, 141, 145, 146, 146, 148, 166, 167, 173, 174, 185, 191, 195, 206, 209, 215, 224, 230, 241, 246, 255, 262, 279, 284, 289, 293, 329, 333, 338, 368, 402, 420, 424, 437, 477], "highest_polar_longitudinal_frequency_cm-1": 477}, "structure": {"cell": {"a": 6.199, "b": 14.524, "c": 13.796}, "sites": [["Cs", "8f", 0, 0.0446, 0.3612], ["Cs", "8f", 0, 0.2442, 0.1091], ["Zn", "4a", 0, 0, 0], ["Zn", "8f", 0, 0.1208, 0.8444], ["F", "8e", 0.25, 0.3873, 0.25], ["F", "8f", 0, 0.0247, 0.145], ["F", "8f", 0, 0.2467, 0.352], ["F", "16g", 0.2143, 0.0995, 0.9626]], "relaxed_in": "r²SCAN", "starting_structure": "a measured one from the Crystallography Open Database"}, "ground_state": {"method": "r²SCAN", "program": "dft", "energy_above_hull_meV_per_atom": 0, "magnetic_order": "none"}, "notes_on_the_results": {"notes": ["Of the 5.95 that the ions add to the mean permittivity, 1.06 comes from the vibration at 46 cm⁻¹ (kinetic energy 80% Cs and 14% F) and 0.70 from that at 93 cm⁻¹ (40% Cs, 32% Zn and 28% F). The polar vibrations' mean frequency, weighted by what each adds and taken over inverse squares, is 82 cm⁻¹. That leaves out those under 46 cm⁻¹, which together add only 0.10.", "The lowest optical vibration's kinetic energy is 65% Cs, 19% F and 17% Zn, and the highest one's 95% F.", "The structure's symmetry forbids piezoelectricity."]}, "run_times": {"this_property": ["r²SCAN DFPT Γ-point phonons, permittivity and Born charges with their ground state (34 atoms, 16 k-points, further k-points of its own for the field's response): 3.1 min on 16 vCPUs (Intel Xeon)."]}}